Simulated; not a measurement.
{"formula": "Y2NiSi", "space_group": "Amm2", "property": "relaxed structure and formation energy", "method": {"name": "r²SCAN", "program": "dft", "known_error": "On alloys and other crystals with few anions or none in our tests, it missed measured formation enthalpies by 0.05 eV per atom and volumes by 1.5% on average. Its competing phases and elements may have used any of our builds. Put on one zero, their energies agreed within 0.13 meV per atom in nine of ten, but about one magnetic run in fifty ended in another state."}, "notes": ["A learned potential took the relaxation's first steps, and DFT finished it. No distortion of lower symmetry was looked for, except any that an order of spins or orbitals brings, so the crystal may be unstable against one.", "The hull is built from a list of measured and predicted phases of these elements, in the same method. Most of those were relaxed by a learned potential and then loosely by DFT, which in a few left the potential's cell as it was.", "In our tests the cohesive energies of 22 transition metals missed by 0.4 eV per atom on average, and a compound carries its elements' errors in proportion.", "The states at the Fermi level are averaged over about 0.1 eV.", "A label such as Y1 counts that element's sites, in the structure's order.", "The formation energy is relative to hcp Y (ferromagnetic in r²SCAN, unlike the real metal; the moments lower that metal by about 40 meV per Y atom), ferromagnetic fcc Ni and diamond Si."], "caution": "Some of these results are doubtful; see the notes after them.", "structure": {"cell": {"a": 4.041, "b": 3.984, "c": 10.626}, "sites": [["Y", "2a", 0, 0, 0], ["Y", "2b", 0.5, 0, 0.2781], ["Ni", "2a", 0, 0, 0.7031], ["Si", "2b", 0.5, 0, 0.5722]], "relaxed_in": "r²SCAN", "before_relaxation": {"source": "a calculated one from the Alexandria database", "space_group": "Amm2", "cell": {"a": 4.053, "b": 3.997, "c": 10.603}, "sites": [["Y", "2a", 0, 0, 0], ["Y", "2b", 0.5, 0, 0.2809], ["Ni", "2a", 0, 0, 0.7057], ["Si", "2b", 0.5, 0, 0.5728]]}}, "values": {"formation_energy_eV_per_atom": -0.656, "energy_above_hull_meV_per_atom": 44, "cohesive_energy_eV_per_atom": 5.05, "band_gap_eV": 0.0, "states_at_fermi_level_per_eV_per_atom": 0.74, "unenhanced_sommerfeld_coefficient_mJ_per_K2_per_mol_of_atoms": 1.75, "density_g_per_cm3": 5.14, "volume_Å3_per_atom": 21.38, "magnetic_order": "none", "dimensions_of_bonding": 3, "is_polar": true, "nearest_neighbours_Å": {"Ni–Si": 2.45, "Y–Ni": 2.94}, "neighbours": {"Y1": "3 Ni (2 at 2.94 and 1 at 3.15 Å), 4 Si at 2.94 Å and 6 Y (2 at 3.58 and 4 at 3.69 Å)", "Y2": "4 Ni at 2.95 Å, 3 Si (2 at 2.96 and 1 at 3.13 Å) and 6 Y (2 at 3.58 and 4 at 3.69 Å)", "Ni": "2 Si at 2.45 Å (111° apart) and 7 Y (2 at 2.94, 4 at 2.95 and 1 at 3.15 Å)", "Si": "2 Ni at 2.45 Å (111° apart) and 7 Y (4 at 2.94, 2 at 2.96 and 1 at 3.13 Å)"}, "shortest_distances_of_other_pairs_Å": {"Ni–Ni": 3.98, "Si–Si": 3.98}, "lowest_mixture_of_other_formulas": [{"formula": "Y3NiSi2", "space_group": "Pnma", "share_of_atoms": 0.75, "formation_energy_eV_per_atom": -0.809, "structure_is_by_analogy": true}, {"formula": "YNi", "space_group": "Pnma", "share_of_atoms": 0.25, "formation_energy_eV_per_atom": -0.374, "structure_is_from": "the Materials Project"}], "energy_above_that_mixture_meV_per_atom": 44}, "notes_on_the_results": {"notes": ["Another structure of this formula, one from Alexandria in space group P2_1/m, lies 11 meV per atom below the crystal. That structure has a formation energy of −0.667 eV per atom and 21.5 Å³ per atom, and is listed with 8 atoms in its primitive cell. On its own mesh of k-points, that structure's gap is zero in r²SCAN.", "No lower state came from starting with parallel spins."]}, "run_times": {"relaxation_and_ground_state": ["The learned potential PET-OMat, first guess at the structure, which DFT may not use (4 atoms): 6 s on 4 vCPUs (Intel Xeon).", "r²SCAN single point, 4 runs (4 atoms): from 6 s (420 k-points, light settings) to 19 s (420 k-points, spin-polarised, light settings) on 4 vCPUs (Intel Xeon), summing to 55 s.", "r²SCAN relaxation (4 atoms, 480 k-points, 5 steps): 14 s on 4 vCPUs (Intel Xeon).", "r²SCAN relaxation (4 atoms, 2,646 k-points, 5 steps): 20 s on 16 vCPUs (Intel Xeon).", "r²SCAN single point with band energies (4 atoms, 560 k-points, bands at 418 k-points): 24 s on 4 vCPUs (Intel Xeon).", "Together these used 12 vCPU-minutes."]}}